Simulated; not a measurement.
{"formula": "In6S7", "space_group": "P2_1/m", "property": "relaxed structure and ground state", "method": {"name": "optB88-vdW", "program": "VASP 6.6.1", "in_general": "The crystal is relaxed with density functional theory in VASP, a plane-wave PAW code, using optB88-vdW, a nonlocal van der Waals functional, with spin. DFT starts from a learned potential's guess (PET-MAD or PET-OMat) where that lies near the starting structure, and from the starting structure too where the guess goes far. A few collinear magnetic orders are tried wherever a moment survives, and the relaxation keeps the starting symmetry unless such an order lowers it. All this is at 0 K, for perfectly ordered crystals, without zero-point energy, spin–orbit coupling or a Hubbard U. VASP gives the energies, forces and stresses, and our own optimiser moves the atoms and the cell, with the stress corrected for the finite cutoff."}, "structure": {"cell": {"a": 9.22, "b": 3.939, "c": 17.364, "beta": 101.89}, "sites": [["In", "2e", 0.022, 0.25, 0.1044], ["In", "2e", 0.0669, 0.25, 0.6219], ["In", "2e", 0.3266, 0.25, 0.9684], ["In", "2e", 0.4692, 0.25, 0.7751], ["In", "2e", 0.6454, 0.25, 0.4535], ["In", "2e", 0.8167, 0.25, 0.6892], ["S", "2e", 0.1166, 0.25, 0.8451], ["S", "2e", 0.1649, 0.25, 0.494], ["S", "2e", 0.2438, 0.25, 0.2266], ["S", "2e", 0.5364, 0.25, 0.0905], ["S", "2e", 0.556, 0.25, 0.5907], ["S", "2e", 0.7551, 0.25, 0.3241], ["S", "2e", 0.8312, 0.25, 0.968]], "relaxed_in": "optB88-vdW", "starting_structure": "a measured one from the Crystallography Open Database", "before_relaxation": {"space_group": "P2_1/m", "cell": {"a": 9.09, "b": 3.887, "c": 17.192, "beta": 101.95}, "sites": [["In", "2e", 0.0213, 0.25, 0.1044], ["In", "2e", 0.0662, 0.25, 0.6214], ["In", "2e", 0.3281, 0.25, 0.9682], ["In", "2e", 0.4704, 0.25, 0.7747], ["In", "2e", 0.6447, 0.25, 0.4535], ["In", "2e", 0.8181, 0.25, 0.6889], ["S", "2e", 0.1174, 0.25, 0.8461], ["S", "2e", 0.1654, 0.25, 0.4947], ["S", "2e", 0.2403, 0.25, 0.2283], ["S", "2e", 0.5359, 0.25, 0.0895], ["S", "2e", 0.5562, 0.25, 0.5906], ["S", "2e", 0.7563, 0.25, 0.3257], ["S", "2e", 0.8311, 0.25, 0.9675]]}}, "values": {"volume_Å3_per_atom": 23.73, "density_g_per_cm3": 4.92, "formation_energy_eV_per_atom": -0.603, "band_gap_eV": 0.21, "least_direct_gap_eV": 0.21, "magnetic_order": "none"}, "measured": ["Measured at an unlisted temperature: a = 9.090 Å, b = 3.887 Å, c = 17.192 Å and β = 101.95° (Hogg and Duffin, Acta Crystallographica 23, 111, 1967; COD 2310405). The relaxed volume is 3.8% larger. In the measured cell, the relaxed fractional coordinates put every atom within 0.05 Å of its measured place."], "notes_on_the_results": {"notes": ["Relaxed In₆S₇: space group P2_1/m, 26 atoms in the primitive cell, 23.73 Å³ per atom, 4.92 g/cm³", "Neighbours: In1, In3 and In5 have 6 S at 2.56 to 2.83 Å [InS₆ octahedron, angles 84 to 99°]. In2 has 5 S (1 at 2.56, 2 at 2.61 and 2 at 3.28 Å) and 1 In at 2.79 Å [1 more S at 3.81 Å]. In4 has 7 S at 3.06 to 3.46 Å [1 more S at 3.70 Å]. In6 has 3 S (2 at 2.58 and 1 at 2.65 Å) and 1 In at 2.79 Å [InS₃, with angles of 95 and 99°]. S1 has 3 In (1 at 2.57 and 2 at 2.60 Å). S2 and S3 have 5 In (3 at 2.56 to 2.67 and 2 at 3.28 to 3.30 Å). S4 and S6 have 5 In (3 at 2.56 to 2.66 and 2 at 3.06 to 3.11 Å). S5 has 5 In (4 at 2.65 to 2.71 and 1 at 3.46 Å). S7 has 5 In (1 at 2.64, 2 at 2.81 and 2 at 2.83 Å).", "Formation energy: −0.603 eV per atom, from tetragonal In (space group I4/mmm) and orthorhombic S₈ (space group Fddd).", "Magnetism: no moments survive from a start with parallel spins.", "Band gap (optB88-vdW): 0.21 eV, direct, at the zone-boundary point k = (0, 0, 0.5). Here k is in the reciprocal axes of the conventional cell."]}, "run_times": {"this_calculation": ["The learned potential PET-MAD, first guess at the structure, which DFT may not use (26 atoms): 12 s on 4 vCPUs (Intel Xeon).", "VASP, optB88-vdW single point (26 atoms, 8 k-points, spin-polarised, light settings): 3.9 min on 32 vCPUs (AMD EPYC).", "The learned potential PET-OMat, finite-difference Hessian to precondition DFT's relaxation, 2 runs (26 atoms): 15 s each on 4 vCPUs (AMD EPYC).", "VASP, optB88-vdW relaxation, 2 runs (26 atoms): 11 min (36 k-points, 3 steps) and 12 min (16 k-points, 5 steps) on 32 vCPUs (AMD EPYC).", "VASP, optB88-vdW single point with band energies (26 atoms, 36 k-points, bands at 99 k-points): 19 min on 32 vCPUs (AMD EPYC).", "Together these used 25 vCPU-hours."]}}